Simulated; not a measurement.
{"formula": "Ca2Au3Al4Si2", "space_group": "Cmmm", "property": "Bader charges", "method": {"name": "r²SCAN, with Bader's analysis of the density", "program": "our DFT code", "known_error": "In our tests on over 100 crystals, our DFT code's and VASP's mean charges of an element differed by 0.01 e in the median, and by about 0.3 e at most, in perchlorates, where our DFT code's match a calculation with all the electrons."}, "notes": ["Sites are numbered by element in the order of the structure's list, and are given only where an element's atoms differ by 0.05 e or more.", "A Bader charge is not an oxidation state: in a salt it's usually smaller, and in an alloy it also counts how the atoms share the space.", "Our own script averages the atoms' charges, and gives any maximum of the density on a bond between two like atoms of a non-metal or metalloid to those atoms.", "Electrons between the atoms, as in an electride, count as an atom's unless the density has a maximum there.", "The values leave out spin–orbit coupling."], "structure": {"cell": {"a": 4.069, "b": 24.568, "c": 4.299}, "sites": [["Ca", "4i", 0, 0.1769, 0], ["Au", "2a", 0, 0, 0], ["Au", "4j", 0, 0.3754, 0.5], ["Al", "4i", 0, 0.4357, 0], ["Al", "4j", 0, 0.06, 0.5], ["Si", "4j", 0, 0.2759, 0.5]], "relaxed_in": "r²SCAN", "starting_structure": "a calculated one, made by putting other elements into a structure from the Materials Project or the Crystallography Open Database and relaxing it with the learned potential PET-OMat"}, "values": {"mean_charges_e": {"Ca": 1.42, "Au": -3.0, "Al": 1.79, "Si": -0.49}, "charges_of_unlike_sites_e": {"Au1": -3.76, "Au2": -2.63}, "mean_basin_volumes_Å3": {"Ca": 13.9, "Au": 35.6, "Al": 8.2, "Si": 23.6}}, "ground_state": {"method": "r²SCAN", "program": "our DFT code", "energy_above_hull_meV_per_atom": 0, "magnetic_order": "none"}, "run_times": {"this_property": ["Our DFT code, r²SCAN single point with Bader charges (11 atoms, 480 k-points): 11 s on 16 vCPUs (AMD EPYC)."]}}